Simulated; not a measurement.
{"formula": "Ni3O4", "space_group": "Cmmm", "property": "surface energy and band edges", "of": {"face": "(0 1 0)", "terminations": ["O, with 2 Ni at 0.19 Å beneath it as cut", "NiO2, with O at 1.86 Å beneath it as cut"]}, "method": {"name": "r²SCAN+U (U = 2.4 eV on Ni) on a slab", "program": "dft"}, "notes": ["The cut breaks 17.7 Ni–O (1.86 to 2.07 Å) bonds per nm², for the two new faces together.", "The slab's two sides differ, so its energy and stress are their means, and any pair of numbers is in the order of the terminations.", "With a U, the d or f electrons at a face may have several states, and no other was sought.", "The slab is bare and stoichiometric. A learned potential (PET-OMat) chose its cut.", "The remaining notes are on the crystal's structure and ground state.", "In our tests on oxides of divalent Mn or Ni, the gap in r²SCAN with a U was mostly too narrow, by up to 1.8 eV.", "r²SCAN+U can choose the wrong magnetic order, or give one to a crystal that really has none."], "caution": "Some of these results are doubtful; see the notes after them.", "structure": {"cell": {"a": 5.943, "b": 8.2, "c": 2.847}, "sites": [["Ni", "2a", 0, 0, 0], ["Ni", "4f", 0.25, 0.25, 0.5], ["O", "4h", 0.2067, 0, 0.5], ["O", "4i", 0, 0.2271, 0]], "relaxed_in": "r²SCAN+U (U = 2.4 eV on Ni)", "starting_structure": "a calculated one from the Materials Project", "slab": {"atoms": 70, "thickness_A": 20.5, "surface_cell": {"a": 5.69, "b": 5.94, "gamma": 90.0}}}, "values": {"mean_surface_energy_J_per_m2": null, "ionisation_energy_eV": null, "electron_affinity_eV": null}, "ground_state": {"method": "r²SCAN+U", "program": "dft", "energy_above_hull_meV_per_atom": 10, "magnetic_order": "antiferromagnetic"}, "notes_on_the_results": {"notes": ["As cut, the slab has an electric field inside, from a polar cut or from charge that passes between its sides, and it wasn't relaxed. Another termination of this face needn't have one. Such a field tilts a slab's levels, and makes its energy depend on its thickness. So its figures are unreliable, and none is given as a value."], "on_the_method": {"known_error": "None applies, since it gives no value."}}, "run_times": {"this_property": ["The learned potential PET-OMat, first guess at the structure, which DFT may not use (14 atoms): 9 s on 4 vCPUs (AMD EPYC).", "The learned potential PET-OMat, screening and relaxations of candidate slabs, 5 runs: from 74 s (at most 179 atoms, 1 face) to 3.6 min (at most 96 atoms, 12 faces) on 16 vCPUs, summing to 9.7 min.", "r²SCAN+U relaxation in a fixed cell, 8 runs (spin-polarised, cell with vacuum): from 69 s (42 atoms, 9 k-points, 8 steps) to 11 min (112 atoms, 12 k-points, 7 steps) on 16 vCPUs (AMD EPYC), summing to 37 min.", "r²SCAN+U single point, 17 runs (spin-polarised): from 25 s (42 atoms, 9 k-points, cell with vacuum) to 7.5 min (112 atoms, 15 k-points, cell with vacuum) on 16 vCPUs, summing to 51 min.", "r²SCAN+U single point, 4 runs (14 atoms, spin-polarised): from 21 s (96 k-points) to 44 s (210 k-points) on 4 vCPUs (AMD EPYC), summing to 1.9 min.", "r²SCAN+U single point with band energies, 4 runs (spin-polarised, cell with vacuum): from 4.0 min (70 atoms, 25 k-points, bands at 24 k-points) to 12 min (112 atoms, 15 k-points, bands at 18 k-points) on 16 vCPUs (AMD EPYC), summing to 38 min.", "r²SCAN+U single point with band energies (14 atoms, 4×4×4 k-mesh, bands at 1 k-point, spin-polarised): 9 s on 4 vCPUs (AMD EPYC).", "HSE06 single point with band energies (14 atoms, 4×4×4 k-mesh, bands at 1 k-point, spin-polarised): 52 s on 16 vCPUs (Intel Xeon).", "HSE06 single point (42 atoms, 9 k-points, spin-polarised, cell with vacuum): 68 min on 16 vCPUs (AMD EPYC).", "HSE06 single point, 3 runs (70 atoms, spin-polarised, cell with vacuum): from 1.7 h (9 k-points) to 2.1 h (6 k-points) on 32 vCPUs (AMD EPYC), summing to 5.7 h.", "Together these used 236 vCPU-hours.", "These runs were for 5 cuts of its faces together."]}}